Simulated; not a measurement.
{"formula": "Ca5Sn2Sb", "space_group": "I4/mcm", "property": "a calculation that gave no result", "of": {"calculation": "magnetocrystalline anisotropy", "settings": {"functional": "r2SCAN", "self-consistent": false}}, "method": {"name": "magnetocrystalline anisotropy, for the crystal as relaxed in r²SCAN", "program": "dft"}, "notes": ["The remaining notes are on the crystal's structure and ground state.", "r²SCAN can choose the wrong magnetic order, or give one to a crystal that really has none."], "caution": "The crystal's structure or ground state is in some doubt; see the notes after the results.", "structure": {"cell": {"a": 8.151, "c": 15.023}, "sites": [["Ca", "4c", 0, 0, 0], ["Ca", "16l", 0.168, 0.668, 0.1454], ["Sn", "8h", 0.3731, 0.8731, 0], ["Sb", "4a", 0, 0, 0.25]], "relaxed_in": "r²SCAN", "starting_structure": "a calculated one from the Alexandria database"}, "ground_state": {"method": "r²SCAN", "program": "dft", "energy_above_hull_meV_per_atom": 10, "magnetic_order": "antiferromagnetic"}, "notes_on_the_results": {"notes": ["The anisotropy is not settled, since in r²SCAN the moments shrink to 0.05 μB or less, from 0.05 in the ground state.", "The remaining notes are on the crystal's structure and ground state.", "The ground state's band edges weren't searched for again with spin–orbit coupling, so its gap with that may be too wide.", "In r²SCAN, a gap as narrow as this crystal's is often half the real one, or less."]}, "run_times": {"this_calculation": ["r²SCAN single point with force-theorem magnetic anisotropy, stopped by an error (32 atoms, 18 k-points, spin-polarised): 2.4 min on 16 vCPUs (AMD EPYC).", "r²SCAN single point (32 atoms, 18 k-points, spin-polarised): 15 s on 16 vCPUs (AMD EPYC).", "Together these used 43 vCPU-minutes."]}}